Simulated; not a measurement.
{"formula": "YScN2", "space_group": "P4/mmm", "property": "relaxed structure and formation energy", "method": {"name": "r²SCAN", "program": "dft", "known_error": "On compounds other than oxides and halides in our tests, it missed measured formation enthalpies by 0.06 eV per atom and volumes by 1.6% on average. Its competing phases and elements may have used any of our builds. Put on one zero, their energies agreed within 0.13 meV per atom in nine of ten, but about one magnetic run in fifty ended in another state."}, "notes": ["A learned potential took the relaxation's first steps, and DFT finished it. No distortion of lower symmetry was looked for, except any that an order of spins or orbitals brings, so the crystal may be unstable against one.", "The hull is built from a list of measured and predicted phases of these elements, in the same method. Most of those were relaxed by a learned potential and then loosely by DFT, which in a few left the potential's cell as it was.", "In our tests the cohesive energies of 22 transition metals missed by 0.4 eV per atom on average, and a compound carries its elements' errors in proportion.", "A label such as N1 counts that element's sites, in the structure's order.", "The formation energy is relative to hcp Y (ferromagnetic in r²SCAN, unlike the real metal; the moments lower that metal by about 40 meV per Y atom), hcp Sc (ferromagnetic in r²SCAN, unlike the real metal; the moments lower that metal by about 40 meV per Sc atom) and N₂ molecules."], "caution": "Some of these results are doubtful; see the notes after them.", "structure": {"cell": {"a": 3.34, "c": 4.71}, "sites": [["Y", "1a", 0, 0, 0], ["Sc", "1d", 0.5, 0.5, 0.5], ["N", "1b", 0, 0, 0.5], ["N", "1c", 0.5, 0.5, 0]], "relaxed_in": "r²SCAN", "before_relaxation": {"source": "a calculated one from the Open Quantum Materials Database", "space_group": "P4/mmm", "cell": {"a": 3.34, "c": 4.714}, "sites": [["Y", "1a", 0, 0, 0], ["Sc", "1d", 0.5, 0.5, 0.5], ["N", "1b", 0, 0, 0.5], ["N", "1c", 0.5, 0.5, 0]]}}, "values": {"formation_energy_eV_per_atom": -1.972, "energy_above_hull_meV_per_atom": 97, "cohesive_energy_eV_per_atom": 6.4, "band_gap_eV": 0.43, "gap_is_direct": true, "least_direct_gap_eV": 0.43, "density_g_per_cm3": 5.12, "volume_Å3_per_atom": 13.13, "magnetic_order": "none", "dimensions_of_bonding": 3, "is_polar": false, "nearest_neighbours_Å": {"Sc–N": 2.35, "Y–N": 2.35}, "neighbours": {"Y": "6 N (2 at 2.35 and 4 at 2.36 Å), 8 Sc at 3.33 Å and 4 Y at 3.34 Å [YN₆ octahedron]", "Sc": "6 N (2 at 2.35 and 4 at 2.36 Å), 8 Y at 3.33 Å and 4 Sc at 3.34 Å [ScN₆ octahedron]", "N1": "2 Y at 2.35 Å and 4 Sc at 2.36 Å", "N2": "2 Sc at 2.35 Å and 4 Y at 2.36 Å"}, "lowest_mixture_of_other_formulas": [{"formula": "ScN", "space_group": "Fm-3m", "share_of_atoms": 0.5, "formation_energy_eV_per_atom": -2.18, "structure_is_from": "the Materials Project"}, {"formula": "YN", "space_group": "Fm-3m", "share_of_atoms": 0.5, "formation_energy_eV_per_atom": -1.959, "structure_is_from": "the Materials Project"}], "energy_above_that_mixture_meV_per_atom": 97}, "notes_on_the_results": {"notes": ["With a gap as narrow as this crystal's, r²SCAN can put the wrong valley lowest, as it does in Ge.", "Through its 6 N, Y shares edges with 4 Y and 8 Sc, and corners with 6 Y (Y–N–Y 180°). Through its 6 N, Sc shares edges with 8 Y and 4 Sc, and corners with 6 Sc (Sc–N–Sc 180°).", "Another structure of this formula, one from the Materials Project in space group R-3m, lies 39 meV per atom below the crystal. That structure has a formation energy of −2.011 eV per atom and 13.0 Å³ per atom, and is listed with 4 atoms in its primitive cell. On its own mesh of k-points, that structure's gap is 0.4 eV in r²SCAN (a full calculation, which looks between those k-points, may find it up to 1 eV narrower, or closed).", "No moments survive from a start with parallel spins.", "The band gap is direct, at Γ.", "In r²SCAN, a gap as narrow as this crystal's is often half the real one, or less."]}, "run_times": {"relaxation_and_ground_state": ["The learned potential PET-MAD, first guess at the structure, which DFT may not use (4 atoms): 10 s on 4 vCPUs (Intel Xeon).", "r²SCAN single point (4 atoms, 245 k-points, spin-polarised): 6 s on 4 vCPUs (AMD EPYC).", "r²SCAN relaxation (4 atoms, 360 k-points, 4 steps): 7 s on 4 vCPUs (AMD EPYC).", "r²SCAN single point, 2 runs (4 atoms): 5 s (720 k-points) and 7 s (768 k-points) on 4 vCPUs (AMD EPYC).", "r²SCAN single point with band energies, 2 runs (4 atoms, 392 k-points): 5 s (bands at 6 k-points) and 7 s (bands at 205 k-points) on 4 vCPUs (AMD EPYC).", "Together these used 3.1 vCPU-minutes."]}}